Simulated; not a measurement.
{"formula": "Pd2TiAl", "space_group": "P4/mmm", "property": "relaxed structure and formation energy", "method": {"name": "r²SCAN", "program": "dft", "known_error": "On alloys and other crystals with few anions or none in our tests, it missed measured formation enthalpies by 0.05 eV per atom and volumes by 1.5% on average. Its competing phases and elements may have used any of our builds. Put on one zero, their energies agreed within 0.13 meV per atom in nine of ten, but about one magnetic run in fifty ended in another state."}, "notes": ["A learned potential took the relaxation's first steps, and DFT finished it. No distortion of lower symmetry was looked for, except any that an order of spins or orbitals brings, so the crystal may be unstable against one.", "The hull is built from a list of measured and predicted phases of these elements, in the same method. Most of those were relaxed by a learned potential and then loosely by DFT, which in a few left the potential's cell as it was.", "In our tests the cohesive energies of 22 transition metals missed by 0.4 eV per atom on average, and a compound carries its elements' errors in proportion.", "The states at the Fermi level are averaged over about 0.1 eV.", "r²SCAN can give a metal moments that are too large, or that the real one lacks, and can choose the wrong order."], "structure": {"cell": {"a": 2.907, "c": 7.025}, "sites": [["Pd", "2g", 0, 0, 0.2735], ["Ti", "1c", 0.5, 0.5, 0], ["Al", "1d", 0.5, 0.5, 0.5]], "relaxed_in": "r²SCAN", "before_relaxation": {"source": "a calculated one from the Alexandria database", "space_group": "P4/mmm", "cell": {"a": 2.914, "c": 7.112}, "sites": [["Pd", "2g", 0, 0, 0.2718], ["Ti", "1c", 0.5, 0.5, 0], ["Al", "1d", 0.5, 0.5, 0.5]]}}, "values": {"formation_energy_eV_per_atom": -0.754, "energy_above_hull_meV_per_atom": 20, "cohesive_energy_eV_per_atom": 4.87, "band_gap_eV": 0.0, "states_at_fermi_level_per_eV_per_atom": 0.49, "unenhanced_sommerfeld_coefficient_mJ_per_K2_per_mol_of_atoms": 1.16, "density_g_per_cm3": 8.05, "volume_Å3_per_atom": 14.84, "magnetic_order": "antiferromagnetic", "kind_of_order_is_decided_in_this_method": true, "net_moment_μB_per_formula_unit": 0.0, "dimensions_of_bonding": 3, "is_polar": false, "nearest_neighbours_Å": {"Pd–Al": 2.6, "Pd–Ti": 2.81}, "neighbours": {"Pd": "4 Al at 2.60 Å, 4 Ti at 2.81 Å and 4 Pd at 2.91 Å", "Ti": "8 Pd at 2.81 Å and 4 Ti at 2.91 Å [cuboctahedron]", "Al": "8 Pd at 2.60 Å and 4 Al at 2.91 Å [distorted cuboctahedron]"}, "shortest_distances_of_other_pairs_Å": {"Ti–Al": 3.51}, "lowest_mixture_of_other_formulas": [{"formula": "Ti3Pd4Al2", "space_group": "C2/m", "share_of_atoms": 0.562, "formation_energy_eV_per_atom": -0.697, "structure_is_from": "Alexandria"}, {"formula": "TiPd3Al", "space_group": "Cmcm", "share_of_atoms": 0.312, "formation_energy_eV_per_atom": -0.763, "structure_is_from": "Alexandria"}, {"formula": "PdAl", "space_group": "P2_13", "share_of_atoms": 0.125, "formation_energy_eV_per_atom": -0.926, "structure_is_from": "the Materials Project"}], "energy_above_that_mixture_meV_per_atom": -7}, "notes_on_the_results": {"notes": ["The formation energy is relative to fcc Pd (ferromagnetic in r²SCAN, unlike the real metal; the moments lower that metal by about 10 meV per Pd atom), ω-Ti (lower in r²SCAN than its usual form) and fcc Al.", "The crystal lies 20 meV per atom above another structure of this formula, one from the Materials Project in space group Fm-3m. That structure has a formation energy of −0.774 eV per atom and 15.0 Å³ per atom, and is listed with 4 atoms in its primitive cell. On its own mesh of k-points, that structure's gap is zero in r²SCAN."]}, "run_times": {"relaxation_and_ground_state": ["The learned potential PET-MAD, first guess at the structure, which DFT may not use (4 atoms): 13 s on 4 vCPUs (Intel Xeon).", "r²SCAN single point, 11 runs: from 5 s (4 atoms, 726 k-points, light settings) to 35 s (16 atoms, 196 k-points, spin-polarised, light settings) on 4 vCPUs (AMD EPYC), summing to 2.4 min.", "r²SCAN single point, 5 runs (spin-polarised): from 12 s (16 atoms, 192 k-points, light settings) to 39 s (16 atoms, 864 k-points) on 16 vCPUs, summing to 91 s.", "r²SCAN relaxation (4 atoms, 648 k-points, spin-polarised, 5 steps): 12 s on 4 vCPUs (AMD EPYC).", "r²SCAN relaxation, 5 runs (spin-polarised): from 11 s (4 atoms, 3,456 k-points, 5 steps) to 40 s (16 atoms, 864 k-points, 4 steps) on 16 vCPUs (AMD EPYC), summing to 1.8 min.", "r²SCAN single point, 2 runs (8 atoms, spin-polarised, light settings): 23 s (384 k-points) and 28 s (400 k-points) on 4 vCPUs (AMD EPYC).", "r²SCAN single point with band energies (8 atoms, 1,728 k-points, bands at 198 k-points, spin-polarised): 14 s on 16 vCPUs (AMD EPYC).", "Together these used 71 vCPU-minutes."]}}